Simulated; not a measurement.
{"layers_of": "C6H6", "formula": "C6H6", "series": "Only the coverage changes.", "abbreviations": {"C6H6": "benzene, C6H6"}, "face": "tetragonal WSi₂(112)", "about": "Part of a network of reactions for the thermal atomic layer deposition of WSi2 on itself. The slab was cut from the crystal at rev-vdW-DF2's lattice (a = 3.226, c = 7.858 Å), and is 8.4 Å thick, with its lowest 57% of atoms held and Si outermost. In rev-vdW-DF2 it had the lowest surface energy of 19 endings of 9 low-index faces that aren't polar, each in its smallest cell, at chemical potentials midway between those of the film's equilibria with its two neighbouring solids. In rev-vdW-DF2's tests of this slab with Cl, CO and an adatom, a finer k-mesh than the energies' moved an energy of adsorption by up to 0.005 eV (0.3%), a wider cell (where the site was the same) by 0.04 eV (2.4%), and more held layers by 0.09 eV (5.5%), where the percentages are of those energies' mean size. Its outer atoms shift off their symmetric places, in patterns that lie within 0.02 eV a cell of one another. The film is taken to be this form of the crystal, though it may grow in another, or be amorphous.", "method": "Plane-wave PAW DFT in our DFT code. rev-vdW-DF2 made the structures and vibrations, from starts that learned potentials proposed, and r²SCAN+rVV10, optB88-vdW and RPBE are single points on those structures. optB88-vdW is close kin to rev-vdW-DF2, so their agreement shows little. RPBE has no dispersion, so it binds large fragments too weakly, to the slab and to each other. A star marks what is adsorbed. Energies are electronic, with no zero-point energy unless they say so. PET-MAD ran with D3 dispersion. The slab is W32Si80, with its lowest 64 atoms held, in a cell of 1.66 nm² by 27.5 Å, with a dipole correction. Its k-mesh is 2×2 shifted for structures and 3×3 shifted for energies, which are extrapolated from a Gaussian smearing of 0.2 eV. Each energy had a search for lower electronic states. rev-vdW-DF2's also tested for a magnet, and the other methods have spin only where it found one. Each layer is the lowest that was found with every copy whole and touching the slab, and with no atom of the slab over about 1.8 Å from its site. It has to repeat with the cell, so an order that doesn't fit is missed. Copies may not come within bonding distance, of about 1.25 single bonds, except by metal, Si or B atoms, or as bare P. Nothing here tests a layer against breaking up, or against a compound of the film. The cell holds only a few copies, and some counts can't pack evenly in it. So where the binding jumps, and by how much, depends on the cell as well as on the ligand. ", "known_errors": ["Against 9 binding energies of H, O and small molecules on Ru, Rh and Ir, derived from measurements, the mean absolute error was 0.33 eV (29% of the mean size) in rev-vdW-DF2, 0.49 (43%) in r²SCAN+rVV10, 0.33 (29%) in optB88-vdW and 0.29 (25%) in RPBE. In rev-vdW-DF2, all of them were too strong. RPBE's error is mostly that of NH₃ and two alkanes, which it binds too weakly or not at all. In rev-vdW-DF2, 7 differences between them of over 0.2 eV (0.61 on average) were 25% off, and 100% had the right sign. So rev-vdW-DF2 missed our pass mark (0.2 eV and 25%, with differences under 50% off and 85% right in sign). Trends between faces are barely tested. No measured case had a halogen, a precursor or a large ligand, or was on Mo or a compound.", "Against the 7 densest layers seen in vacuum on Ru and Rh, the mean absolute error was 0.10 of a layer (17% of the mean size) in rev-vdW-DF2, 0.14 (23%) in r²SCAN+rVV10, 0.10 (17%) in optB88-vdW and 0.08 (14%) in RPBE. Ours end where one more molecule binds by under 30 kT, partly at assumed temperatures, and Cl's and Br's were 56% and 31% too dense in rev-vdW-DF2, though slow sticking may limit the measured ones. Against 2 measured falls of binding with coverage on Ru, the mean absolute error was 0.18 eV (41% of the mean size) in rev-vdW-DF2, 0.15 (34%) in r²SCAN+rVV10, 0.18 (40%) in optB88-vdW and 0.07 (16%) in RPBE. So rev-vdW-DF2 met our pass mark (20% in the layers, and 0.2 eV and 50% in the falls). No measured case was of a large ligand, or on Mo or a compound.", "For 42 random fragments and faces, a search twice as long from another seed differed by 0.010 eV a copy on average over 216 counts (4% of their mean change with coverage), and 0.24 at worst, where no atom of the slab had moved by over 0.8 Å. Where one had, it was 0.037 eV a copy on average over 69 counts (11% of their mean change with coverage), and 0.23 at worst.", "In 54 random cases with no spin in the narrower cells, VASP's r²SCAN+rVV10 gave the changes in a copy's mean energy with coverage within 0.011 eV of this program's on average (2.4% of their mean size), and 0.05 eV at worst."], "search": "At each count the learned potential PET-MAD began 80 to 96 relaxations, of ordered and random arrangements and of changes to the lowest. Another learned potential also ranked the lowest, with short anneals. DFT relaxed up to 5 of each count, and a lower one may exist.", "reaction": "C6H6(g) → C6H6*", "how_to_read": "A further copy's energy is the mean for those added since the row before. Structures have z from the clean slab's highest atom, and leave out H. Distances between copies leave out H.", "clean_face_in_rev-vdW-DF2": {"sides_Å": [[12.88, 0.0], [-0.06, 12.88]], "repeats_of_its_smallest_cell": 8, "work_function_eV": 4.64, "highest_atoms_Å": "Si 7.87 7.90 -1.62; Si 1.43 7.90 -1.62; Si 4.66 4.68 -1.62; Si 7.89 1.46 -1.62; Si 11.10 4.68 -1.62; Si 1.46 1.46 -1.62; Si 4.63 11.12 -1.62; Si 11.07 11.12 -1.62; W 10.33 7.14 -1.21; W 3.89 7.14 -1.21; W 7.12 3.92 -1.21; W 10.36 0.70 -1.21; W 0.68 3.92 -1.21; W 3.92 0.70 -1.21; W 7.10 10.36 -1.21; W 0.66 10.36 -1.21; Si 9.48 9.53 -0.52; Si 3.04 9.53 -0.51; Si 6.28 6.31 -0.52; Si 9.51 3.09 -0.51; Si 12.71 6.31 -0.51; Si 3.07 3.09 -0.52; Si 6.25 12.75 -0.52; Si 12.69 12.75 -0.52; Si 8.75 5.58 0.00; Si 2.30 5.59 0.00; Si 5.53 2.38 0.00; Si 8.71 12.03 0.00; Si 11.98 2.37 0.00; Si 2.28 12.03 0.00; Si 5.52 8.80 0.00; Si 11.95 8.81 0.00"}, "layers": [{"copies": 1, "per_nm²": 0.6, "each_further_copy_eV": {"rev-vdW-DF2": -1.0, "r²SCAN+rVV10": -1.14, "optB88-vdW": -1.0, "RPBE": 0.12, "range": "1.26 eV, 155% of their mean size (0.14 eV without RPBE)", "signs": "differ, but only by RPBE's"}, "in_rev-vdW-DF2": {"copies_by_their_bonds": {"C to 1 Si (×2)": 1}, "bonds_to_the_slab_Å": {"C–Si": "2.01"}, "mean_bader_charge_e": -1.0, "work_function_eV": 4.34, "largest_move_of_a_slab_atom_Å": 0.32, "structure_Å": "C 8.18 -0.27 2.06; C 6.74 -0.59 2.28; C 5.78 0.36 2.27; C 6.07 1.80 2.05; C 7.51 2.12 2.30; C 8.47 1.18 2.30"}}, {"copies": 2, "per_nm²": 1.2, "each_further_copy_eV": {"rev-vdW-DF2": -0.95, "r²SCAN+rVV10": -1.02, "optB88-vdW": -0.96, "RPBE": 0.18, "range": "1.20 eV, 154% of their mean size (0.07 eV without RPBE)", "signs": "differ, but only by RPBE's"}, "mean_of_all_copies_eV": {"rev-vdW-DF2": -0.98, "r²SCAN+rVV10": -1.08, "optB88-vdW": -0.98, "RPBE": 0.15}, "in_rev-vdW-DF2": {"copies_by_their_bonds": {"C to 1 Si (×2)": 2}, "bonds_to_the_slab_Å": {"C–Si": "2.02"}, "to_the_nearest_other_copy_Å": "6.18", "mean_bader_charge_e": -1.02, "work_function_eV": 4.21, "largest_move_of_a_slab_atom_Å": 0.31, "structure_Å": "C 9.30 11.43 2.05; C 8.99 9.99 2.27; C 9.95 9.03 2.27; C 11.39 9.35 2.05; C 11.69 10.78 2.29; C 10.74 11.74 2.29; C 2.89 4.99 2.05; C 2.58 3.55 2.27; C 3.54 2.59 2.27; C 4.98 2.91 2.05; C 5.28 4.35 2.29; C 4.32 5.30 2.29"}}, {"copies": 3, "per_nm²": 1.8, "each_further_copy_eV": {"rev-vdW-DF2": -0.68, "r²SCAN+rVV10": -0.74, "optB88-vdW": -0.72, "RPBE": 0.74, "range": "1.48 eV, 206% of their mean size (0.06 eV without RPBE)", "signs": "differ, but only by RPBE's"}, "mean_of_all_copies_eV": {"rev-vdW-DF2": -0.88, "r²SCAN+rVV10": -0.97, "optB88-vdW": -0.89, "RPBE": 0.35}, "in_rev-vdW-DF2": {"copies_by_their_bonds": {"C to 1 Si (×2)": 3}, "bonds_to_the_slab_Å": {"C–Si": "2.02 to 2.03"}, "to_the_nearest_other_copy_Å": "3.83 to 3.84", "mean_bader_charge_e": -1.02, "work_function_eV": 4.19, "largest_move_of_a_slab_atom_Å": 0.31, "structure_Å": "C 9.25 11.42 2.05; C 8.98 9.98 2.27; C 9.96 9.04 2.28; C 11.38 9.38 2.06; C 11.65 10.83 2.29; C 10.68 11.76 2.29; C 2.92 4.99 2.06; C 2.58 3.57 2.28; C 3.52 2.59 2.27; C 4.96 2.87 2.05; C 5.30 4.30 2.29; C 4.36 5.27 2.29; C 4.93 9.33 2.07; C 3.49 9.02 2.28; C 2.53 9.98 2.28; C 2.84 11.41 2.07; C 4.27 11.72 2.32; C 5.23 10.77 2.32"}}, {"copies": 4, "per_nm²": 2.4, "each_further_copy_eV": {"rev-vdW-DF2": -0.6, "r²SCAN+rVV10": -0.63, "optB88-vdW": -0.65, "RPBE": 0.83, "range": "1.48 eV, 218% of their mean size (0.05 eV without RPBE)", "signs": "differ, but only by RPBE's"}, "mean_of_all_copies_eV": {"rev-vdW-DF2": -0.81, "r²SCAN+rVV10": -0.88, "optB88-vdW": -0.83, "RPBE": 0.47}, "in_rev-vdW-DF2": {"copies_by_their_bonds": {"C to 1 Si (×2)": 4}, "bonds_to_the_slab_Å": {"C–Si": "2.04"}, "to_the_nearest_other_copy_Å": "3.83", "mean_bader_charge_e": -1.03, "work_function_eV": 4.22, "largest_move_of_a_slab_atom_Å": 0.28, "structure_Å": "C 6.07 8.19 2.06; C 5.77 6.75 2.27; C 6.73 5.79 2.27; C 8.16 6.10 2.06; C 8.46 7.54 2.30; C 7.50 8.49 2.30; C -0.34 1.75 2.06; C -0.64 0.31 2.27; C 0.32 -0.65 2.27; C 1.75 -0.34 2.06; C 2.05 1.10 2.30; C 1.09 2.05 2.30; C 6.09 1.75 2.06; C 5.79 0.31 2.27; C 6.76 -0.65 2.27; C 8.19 -0.34 2.06; C 8.49 1.10 2.30; C 7.53 2.05 2.30; C -0.37 8.19 2.06; C -0.67 6.75 2.27; C 0.29 5.79 2.27; C 1.72 6.10 2.06; C 2.02 7.54 2.30; C 1.07 8.49 2.30"}}, {"copies": 5, "per_nm²": 3.0, "each_further_copy_eV": {"rev-vdW-DF2": 3.0, "r²SCAN+rVV10": 3.0, "optB88-vdW": 2.95, "RPBE": 4.41, "range": "1.46 eV, 44% of their mean size (0.05 eV without RPBE)", "signs": "agree"}, "mean_of_all_copies_eV": {"rev-vdW-DF2": -0.05, "r²SCAN+rVV10": -0.11, "optB88-vdW": -0.08, "RPBE": 1.26}, "in_rev-vdW-DF2": {"copies_by_their_bonds": {"C to 1 Si (×2)": 4, "C to 1 Si; C to 1 W": 1}, "bonds_to_the_slab_Å": {"C–Si": "1.91 to 2.04", "C–W": "2.39"}, "to_the_nearest_other_copy_Å": "3.07 to 3.84", "mean_bader_charge_e": -1.05, "work_function_eV": 4.16, "largest_move_of_a_slab_atom_Å": 0.56, "structure_Å": "C -0.42 8.24 2.07; C -0.72 6.80 2.28; C 0.24 5.84 2.29; C 1.67 6.15 2.08; C 1.97 7.59 2.33; C 1.02 8.54 2.32; C -0.36 1.81 2.05; C -0.71 0.39 2.26; C 0.23 -0.60 2.26; C 1.67 -0.33 2.06; C 2.01 1.10 2.30; C 1.08 2.08 2.29; C 5.94 8.39 2.12; C 5.73 6.95 2.42; C 6.76 6.09 2.47; C 8.15 6.48 2.13; C 8.37 7.92 2.42; C 7.33 8.78 2.49; C 6.66 12.72 1.51; C 7.94 11.91 1.71; C 8.42 12.06 3.12; C 7.48 12.04 4.10; C 6.07 11.96 3.76; C 5.64 12.28 2.52; C 7.24 3.20 1.21; C 5.78 3.16 1.72; C 5.60 2.66 3.11; C 6.64 2.62 3.96; C 7.97 3.07 3.57; C 8.25 3.41 2.29"}}, {"copies": 8, "per_nm²": 4.8, "each_further_copy_eV": {"rev-vdW-DF2": 2.52, "r²SCAN+rVV10": 2.57, "optB88-vdW": 2.42, "RPBE": 4.21, "range": "1.79 eV, 61% of their mean size (0.15 eV without RPBE)", "signs": "agree"}, "mean_of_all_copies_eV": {"rev-vdW-DF2": 0.92, "r²SCAN+rVV10": 0.9, "optB88-vdW": 0.86, "RPBE": 2.36}, "in_rev-vdW-DF2": {"copies_by_their_bonds": {"C to 1 Si (×2)": 8}, "bonds_to_the_slab_Å": {"C–Si": "1.91 to 1.97"}, "to_the_nearest_other_copy_Å": "3.06", "mean_bader_charge_e": -1.22, "work_function_eV": 3.79, "largest_move_of_a_slab_atom_Å": 0.39, "structure_Å": "C 9.89 9.75 1.53; C 11.17 8.97 1.82; C 11.67 9.31 3.19; C 10.75 9.44 4.17; C 9.34 9.28 3.87; C 8.90 9.39 2.59; C 6.71 0.09 1.54; C 8.00 -0.69 1.82; C 8.51 -0.33 3.18; C 7.60 -0.20 4.17; C 6.19 -0.36 3.89; C 5.74 -0.26 2.62; C 9.92 3.31 1.54; C 11.20 2.53 1.82; C 11.72 2.88 3.18; C 10.81 3.02 4.17; C 9.40 2.86 3.89; C 8.94 2.96 2.62; C 3.48 3.31 1.53; C 4.76 2.53 1.82; C 5.26 2.87 3.19; C 4.34 3.00 4.17; C 2.93 2.84 3.87; C 2.49 2.95 2.60; C 6.68 6.53 1.53; C 7.96 5.75 1.82; C 8.46 6.09 3.19; C 7.54 6.22 4.17; C 6.14 6.06 3.87; C 5.70 6.17 2.59; C 0.25 6.53 1.54; C 1.53 5.75 1.82; C 2.05 6.11 3.18; C 1.14 6.24 4.17; C -0.27 6.08 3.89; C -0.73 6.18 2.62; C 3.45 9.75 1.54; C 4.74 8.97 1.82; C 5.25 9.32 3.18; C 4.34 9.46 4.17; C 2.93 9.30 3.89; C 2.48 9.39 2.62; C 0.27 0.09 1.53; C 1.55 -0.69 1.82; C 2.05 -0.35 3.19; C 1.13 -0.22 4.17; C -0.27 -0.38 3.87; C -0.71 -0.27 2.60"}}], "denser_layers": "With 10 copies DFT's relaxations left no such layer: a copy rose out of contact with the slab (3 starts). Beyond 4 in the cell further copies are unbound against C6H6(g) in every method, so those rows are forced packings. A real layer may saturate well before that.", "unevenness": "In rev-vdW-DF2 these counts lie above patches of a thinner and a denser layer: 5 (0.36 eV a cell). Either the copies gather into islands, or the cell or the search missed a lower arrangement.", "lower_structures": ["In rev-vdW-DF2, with 8 in the cell, a start in which a copy rose out of contact with the slab ended 11.37 eV a cell lower, so that layer is at best metastable."], "whether_the_methods_agree_on_further_copies": {"margin_eV": 0.05, "on_each_member's_sign": {"agree": 2, "disagree": 4}, "on_each_pair's_order": {"agree": 14, "disagree": 0, "too_close_to_tell": 1}}, "run_times": ["a search for a fragment's layers with the learned potential PET-MAD (232 atoms): 7,177 s on 16 vCPUs (AMD EPYC).", "anneals by molecular dynamics, and relaxations with a learned potential, and not DFT, 7 runs (124 to 232 atoms): 97 to 174 s each on one shared H100.", "relaxations with a learned potential, and not DFT, 7 runs (124 to 232 atoms): 1 to 9 s each on one shared H100.", "rev-vdW-DF2 relaxation of a slab in our DFT code, 27 runs (112 to 232 atoms): 51 to 2,449 s each on 16 vCPUs (AMD EPYC).", "rev-vdW-DF2 single point on a slab in our DFT code, with a search for lower electronic states, 7 runs (112 to 172 atoms): 35 to 460 s each on 16 vCPUs (AMD EPYC).", "r²SCAN+rVV10 single point on a slab in our DFT code, with a search for lower electronic states, 6 runs (112 to 172 atoms): 165 to 293 s each on 16 vCPUs (AMD EPYC).", "optB88-vdW single point on a slab in our DFT code, with a search for lower electronic states, 6 runs (112 to 172 atoms): 75 to 127 s each on 16 vCPUs (AMD EPYC, Intel Xeon).", "RPBE single point on a slab in our DFT code, with a search for lower electronic states, 6 runs (112 to 172 atoms): 51 to 103 s each on 16 vCPUs (AMD EPYC).", "rev-vdW-DF2 single point on a slab in our DFT code, with a search for lower electronic states (208 atoms): 320 s on 32 vCPUs (Intel Xeon).", "r²SCAN+rVV10 single point on a slab in our DFT code, with a search for lower electronic states (208 atoms): 117 s on 32 vCPUs (AMD EPYC).", "optB88-vdW single point on a slab in our DFT code, with a search for lower electronic states (208 atoms): 56 s on 32 vCPUs (AMD EPYC).", "RPBE single point on a slab in our DFT code, with a search for lower electronic states (208 atoms): 40 s on 32 vCPUs (AMD EPYC)."]}